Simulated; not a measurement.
{"material": "amorphous SiO₂/largely crystalline HfO₂ with an oxide layer of Sc, at 3.6×10¹⁴ cations/cm²", "family": "thinner and thicker dipole layers between amorphous silica and largely crystalline hafnia", "design": {"dopant": "Sc", "codopant": null, "share": 50, "cations": 4}, "added_cations_1e14_per_cm2": {"Sc": 3.63}, "method": "Learned potentials made this structure. NEP89 quenched the two films, and PET-MAD relaxed them, and then, with every mass set to 25 u, melted the middle of the stack at 5000 K, held it at 3200 K for 4.5 ps, cooled it to 1400 K in 9 ps and then to 100 K, and relaxed it. r²SCAN at 500 eV (PAW, Γ point, dipole correction) then relaxed it for up to 12 steps, towards 0.12 eV/Å. Atoms tagged 0 stayed where the potentials put them, and those tagged 2 moved as one body. The undoped stacks' and crystalline oxides' values were calculated beforehand in the DFT code, with the same PAW files. A threshold shift is the vacuum step of a blank, which is the same stack with a layer of HfO₂, less this stack's. The blank's layer has as many cations as this one. What HSE06 adds to the blank is taken from a blank with eight. No cell was tested for whether bonds still join the silica to the hafnia.", "check_against_measurements": "At this dose the method failed its check. With La, Al and Y, mean shifts from the blank were 0.165 V off, where predicting no shift gives 0.166, though the three came out in the measured order. From the stack with no layer, which wasn't the check's zero, they were 0.05 V off. The measured values were interpolated or scaled from other doses, and the other elements and quantities are unchecked at this one. Measured with Sc alone, in other stacks: −0.05 V for a whole film of its oxide, with fixed charge taken out (Adachi et al., ECS Transactions 11(4), 157, 2007).", "limits": "There is no silicon channel, gate metal or fixed charge, and the layer was put at the interface by hand. The potentials have no explicit long-range electrostatics. PET-MAD's energies favour large dipoles more than r²SCAN's do, so it probably exaggerates differences between layers. The slab's free faces can set its gap. The melt's height is fixed by an assumed volume for each oxide, which the added thickness mostly repeats.", "note": "This is one small glass. Its step scatters from glass to glass by 0.6 to 1.2 V, depending on the layer, so only the mean of many is a prediction. A state's shares are as the DFT code divides it among the atoms, and another division would give other shares.", "zero_of_the_shifts": "The blank only adds HfO₂ to HfO₂, which should shift nothing, yet its vacuum step lies 0.21 ± 0.05 V from that of the stack with no layer, for an unknown cause. So the zero of these shifts is unsure by about that much, and those from the blank were mostly more negative than the measured ones. This layer's mean shift is negative from the blank and positive from the stack with no layer, so the calculation doesn't show which way it moves a threshold.", "threshold_shift_of_all_cells_V": {"mean": -0.007, "standard_error": 0.067, "cells": 128, "mean_from_the_stack_with_no_layer": 0.206}, "r2SCAN": {"vacuum_step_hafnia_less_silica_eV": -1.671, "slab_gap_eV": 4.096, "highest_filled_state_shares": {"Si": 0.04, "O": 0.94, "Hf": 0.0, "Sc": 0.02}, "lowest_empty_state_shares": {"Si": 0.0, "O": 0.39, "Hf": 0.58, "Sc": 0.03}, "threshold_shift_V": 0.439, "largest_force_left_eV_per_angstrom": 0.053, "dopants": {"Sc": {"effective_coordination_number": 4.88, "oxygen_bond_angstrom": 2.082, "share_of_its_oxygens_on_Si": 0.39, "share_of_its_oxygens_on_Hf": 0.67}}, "Si_O_Si_bridges": 45, "oxygens_on_one_Si": 6, "O_O_bonds": 0}, "structure_from_the_learned_potentials": {"cell_angstrom": [10.5, 10.5, 28.0], "elements": "Si Si O O Si O Si O Si Si O O O O O O Si O O Si O O Si O O O O O Si O O O O Si O O Si Si O O Si O Si Si O O Si Si O O O O O O Si O O O O O O O Si O O Si O Si Si O O Si O O O Hf Hf O Hf Hf O Hf Hf O O O O O O Hf O O O O O O O O O Hf Hf O O O Hf Hf O O O Hf O O O O Hf O Hf O O Hf Hf O Hf Hf Hf Hf O O O O O Hf O Hf O O O O O Hf O O O Hf O O O Sc Sc Sc O O Sc O", "tags": "1010111100011110001000011011000000011001111000111010100111000110000100011122122211121221221112212221211211121222212111221211212111222211212111221111111111", "positions_angstrom": [[0.077, 4.968, 11.021], [3.743, 7.962, 6.362], [9.733, 7.369, 13.114], [6.683, 7.696, 8.257], [9.694, 5.84, 13.622], [1.364, 7.986, 9.61], [3.432, 1.13, 12.228], [2.68, 5.59, 9.313], [7.82, 4.75, 7.415], [2.595, 2.684, 7.692], [5.491, 1.182, 6.528], [2.692, 7.362, 13.354], [6.01, 9.626, 10.484], [4.348, 1.004, 13.534], [4.297, 0.994, 10.862], [7.615, 5.301, 8.934], [2.109, 6.927, 8.672], [10.08, 1.79, 8.528], [6.243, 6.972, 10.66], [6.416, 6.373, 9.142], [4.412, 10.348, 8.49], [3.906, 3.559, 8.011], [4.159, 0.345, 6.954], [9.996, 9.929, 12.972], [7.624, 8.683, 12.28], [9.396, 4.462, 7.252], [2.839, 5.957, 15.438], [2.7, 2.599, 12.087], [6.806, 7.455, 6.645], [1.114, 6.364, 7.54], [6.284, 1.548, 9.025], [2.072, 2.208, 9.128], [2.573, 7.153, 5.51], [4.028, 4.717, 9.132], [5.128, 5.672, 8.479], [0.04, 3.659, 10.124], [10.251, 7.784, 9.653], [6.64, 1.864, 7.459], [7.368, 5.939, 6.39], [9.584, 4.896, 12.3], [0.561, 0.684, 12.56], [0.695, 5.566, 14.232], [9.208, 8.653, 12.313], [9.496, 8.738, 6.717], [3.752, 9.564, 6.062], [1.523, 3.654, 7.018], [2.989, 4.149, 11.855], [0.535, 2.175, 9.753], [4.162, 4.264, 10.712], [0.493, 5.216, 5.322], [5.184, 8.306, 12.809], [6.892, 3.44, 7.182], [1.621, 5.028, 11.615], [9.544, 8.254, 8.278], [1.056, 6.641, 5.948], [10.123, 6.223, 10.103], [9.675, 8.736, 10.778], [0.254, 1.251, 11.052], [3.296, 7.754, 7.926], [2.926, 1.389, 6.801], [8.011, 1.134, 7.062], [2.112, 0.172, 12.437], [2.234, 5.968, 13.898], [10.473, 7.84, 5.765], [5.292, 7.533, 6.03], [9.605, 1.288, 7.034], [10.063, 10.273, 6.652], [5.299, 0.381, 9.745], [0.107, 3.94, 6.314], [7.954, 8.522, 6.175], [10.096, 2.412, 5.926], [6.195, 8.39, 11.562], [2.816, 0.685, 17.244], [8.634, 5.716, 18.628], [1.985, 4.096, 20.861], [8.704, 0.595, 22.243], [7.194, 2.301, 17.372], [4.703, 7.601, 20.667], [3.458, 0.597, 22.252], [6.119, 2.346, 21.142], [8.103, 9.46, 15.106], [1.954, 9.225, 17.297], [2.124, 2.639, 17.389], [9.955, 4.099, 20.657], [8.585, 9.356, 18.437], [9.954, 0.598, 20.66], [4.754, 2.35, 22.619], [5.923, 9.461, 18.981], [4.704, 0.601, 20.664], [0.871, 5.847, 21.142], [8.552, 5.578, 14.705], [0.423, 7.597, 16.954], [5.777, 3.847, 16.827], [9.953, 7.598, 20.657], [1.984, 7.599, 20.862], [8.405, 0.846, 16.741], [10.002, 2.35, 22.617], [7.562, 9.348, 22.666], [7.561, 5.843, 22.671], [7.207, 9.337, 16.808], [6.119, 9.347, 21.144], [5.63, 5.905, 15.21], [7.957, 7.41, 16.979], [2.311, 2.347, 22.678], [9.536, 7.517, 18.487], [9.812, 0.506, 18.461], [0.672, 2.213, 18.88], [2.312, 9.348, 22.677], [0.629, 9.375, 19.008], [3.456, 7.597, 22.254], [7.233, 0.597, 20.851], [4.704, 4.104, 20.667], [1.984, 0.597, 20.864], [2.916, 7.293, 17.747], [0.871, 2.347, 21.146], [5.957, 2.339, 19.012], [7.339, 5.639, 16.246], [3.183, 4.528, 17.489], [10.003, 9.343, 22.617], [8.708, 7.594, 22.243], [9.691, 4.036, 18.504], [7.56, 2.345, 22.666], [4.467, 0.593, 18.591], [4.729, 7.818, 18.464], [0.87, 9.346, 21.145], [1.577, 5.932, 17.151], [7.234, 4.097, 20.852], [5.557, 5.921, 18.896], [3.402, 9.402, 18.786], [5.632, 0.746, 16.815], [7.23, 7.595, 20.859], [3.456, 4.097, 22.253], [10.002, 5.844, 22.614], [8.707, 4.094, 22.242], [8.313, 3.878, 16.849], [0.36, 0.049, 16.708], [4.753, 5.848, 22.629], [5.442, 8.299, 16.616], [2.31, 5.848, 22.673], [4.767, 4.059, 18.614], [0.67, 5.822, 18.99], [8.618, 2.274, 18.825], [4.755, 9.35, 22.623], [6.116, 5.845, 21.15], [3.249, 2.641, 15.648], [0.199, 1.51, 13.891], [0.631, 4.071, 17.008], [9.627, 0.226, 15.094], [3.931, 0.697, 15.41], [4.3, 7.845, 14.501], [3.474, 2.44, 18.868], [3.128, 9.287, 15.534], [4.227, 4.446, 15.46], [3.322, 4.758, 13.362]]}, "structure_after_r2SCAN": {"cell_angstrom": [10.5, 10.5, 28.0], "elements": "Si Si O O Si O Si O Si Si O O O O O O Si O O Si O O Si O O O O O Si O O O O Si O O Si Si O O Si O Si Si O O Si Si O O O O O O Si O O O O O O O Si O O Si O Si Si O O Si O O O Hf Hf O Hf Hf O Hf Hf O O O O O O Hf O O O O O O O O O Hf Hf O O O Hf Hf O O O Hf O O O O Hf O Hf O O Hf Hf O Hf Hf Hf Hf O O O O O Hf O Hf O O O O O Hf O O O Hf O O O Sc Sc Sc O O Sc O", "tags": "1010111100011110001000011011000000011001111000111010100111000110000100011122122211121221221112212221211211121222212111221211212111222211212111221111111111", "positions_angstrom": [[0.123, 5.02, 11.019], [3.743, 7.962, 6.362], [9.971, 7.501, 12.999], [6.683, 7.696, 8.257], [9.896, 6.012, 13.602], [1.391, 7.998, 9.606], [3.516, 1.202, 12.161], [2.677, 5.58, 9.3], [7.82, 4.75, 7.415], [2.595, 2.684, 7.692], [5.491, 1.182, 6.528], [2.838, 7.548, 13.146], [6.092, 9.665, 10.444], [4.531, 1.106, 13.387], [4.317, 1.052, 10.778], [7.615, 5.301, 8.934], [2.109, 6.927, 8.672], [10.08, 1.79, 8.528], [6.293, 6.994, 10.656], [6.416, 6.373, 9.142], [4.412, 10.348, 8.49], [3.906, 3.559, 8.011], [4.159, 0.345, 6.954], [10.109, 10.057, 12.915], [7.753, 8.693, 12.216], [9.396, 4.462, 7.252], [3.135, 6.251, 15.25], [2.76, 2.666, 12.091], [6.806, 7.455, 6.645], [1.114, 6.364, 7.54], [6.284, 1.548, 9.025], [2.072, 2.208, 9.128], [2.573, 7.153, 5.51], [4.028, 4.717, 9.132], [5.128, 5.672, 8.479], [0.052, 3.719, 10.106], [10.278, 7.834, 9.65], [6.64, 1.864, 7.459], [7.368, 5.939, 6.39], [9.713, 4.972, 12.362], [0.683, 0.78, 12.49], [0.909, 5.769, 14.222], [9.335, 8.77, 12.26], [9.496, 8.738, 6.717], [3.752, 9.564, 6.062], [1.523, 3.654, 7.018], [3.046, 4.206, 11.829], [0.54, 2.231, 9.723], [4.22, 4.286, 10.694], [0.493, 5.216, 5.322], [5.325, 8.432, 12.765], [6.892, 3.44, 7.182], [1.678, 5.075, 11.588], [9.544, 8.254, 8.278], [1.056, 6.641, 5.948], [10.124, 6.286, 10.142], [9.767, 8.882, 10.719], [0.302, 1.307, 11.011], [3.296, 7.754, 7.926], [2.926, 1.389, 6.801], [8.011, 1.134, 7.062], [2.215, 0.235, 12.382], [2.418, 6.176, 13.748], [10.473, 7.84, 5.765], [5.292, 7.533, 6.03], [9.605, 1.288, 7.034], [10.063, 10.273, 6.652], [5.324, 0.385, 9.718], [0.107, 3.94, 6.314], [7.954, 8.522, 6.175], [10.096, 2.412, 5.926], [6.31, 8.436, 11.511], [3.085, 0.916, 17.079], [8.927, 5.937, 18.432], [2.326, 4.342, 20.644], [9.046, 0.841, 22.026], [7.492, 2.534, 17.193], [5.045, 7.847, 20.451], [3.799, 0.843, 22.036], [6.46, 2.593, 20.925], [8.309, 9.64, 14.968], [2.222, 9.462, 17.126], [2.422, 2.881, 17.188], [10.297, 4.345, 20.44], [8.888, 9.61, 18.285], [10.296, 0.844, 20.444], [5.095, 2.596, 22.402], [6.222, 9.695, 18.767], [5.045, 0.847, 20.448], [1.213, 6.093, 20.926], [8.768, 5.869, 14.706], [0.665, 7.842, 16.76], [6.057, 4.051, 16.632], [10.294, 7.844, 20.441], [2.326, 7.845, 20.646], [8.666, 1.053, 16.584], [10.344, 2.596, 22.4], [7.904, 9.594, 22.45], [7.903, 6.089, 22.455], [7.445, 9.582, 16.682], [6.46, 9.593, 20.928], [5.867, 6.149, 15.128], [8.158, 7.67, 16.912], [2.653, 2.594, 22.461], [9.807, 7.761, 18.303], [10.106, 0.746, 18.278], [0.979, 2.468, 18.682], [2.654, 9.594, 22.46], [0.936, 9.627, 18.82], [3.798, 7.843, 22.038], [7.575, 0.843, 20.634], [5.045, 4.351, 20.45], [2.325, 0.843, 20.648], [3.183, 7.525, 17.551], [1.212, 2.593, 20.929], [6.258, 2.586, 18.816], [7.546, 5.878, 16.228], [3.462, 4.783, 17.286], [10.344, 9.59, 22.4], [9.049, 7.84, 22.027], [9.999, 4.261, 18.298], [7.902, 2.591, 22.449], [4.75, 0.828, 18.402], [4.998, 8.049, 18.257], [1.212, 9.592, 20.929], [1.831, 6.183, 16.928], [7.576, 4.343, 20.635], [5.881, 6.154, 18.632], [3.699, 9.634, 18.599], [5.91, 0.975, 16.636], [7.572, 7.841, 20.642], [3.798, 4.343, 22.037], [10.344, 6.091, 22.397], [9.048, 4.341, 22.025], [8.598, 4.106, 16.688], [0.633, 0.282, 16.534], [5.095, 6.094, 22.412], [5.664, 8.563, 16.427], [2.652, 6.094, 22.457], [5.051, 4.293, 18.4], [0.972, 6.06, 18.776], [8.917, 2.508, 18.646], [5.097, 9.596, 22.406], [6.458, 6.091, 20.933], [3.573, 2.855, 15.482], [0.358, 1.676, 13.779], [0.925, 4.301, 16.797], [9.832, 0.396, 14.97], [4.213, 0.887, 15.273], [4.454, 8.002, 14.437], [3.776, 2.682, 18.661], [3.34, 9.508, 15.373], [4.496, 4.685, 15.281], [3.458, 4.909, 13.262]]}, "run_times": ["melt and quench of 2 cells with the learned potential PET-MAD, 64 runs (154 atoms): 1,883 to 4,346 s each on 4 vCPUs (AMD EPYC, Intel Xeon).", "r²SCAN relaxation, 128 runs (154 atoms): 101 to 874 s each on 16 vCPUs (AMD EPYC, Intel Xeon).", "HSE06 single point, 4 runs (154 atoms): 328 to 434 s each on 16 vCPUs (AMD EPYC)."]}